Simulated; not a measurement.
{"formula": "MnPt4Cu", "space_group": "P2_1/m", "property": "magnetic ground state among collinear orders", "method": {"name": "r²SCAN", "program": "dft", "known_error": "On metals of V to Ni other than oxides and halides in our tests, it told rightly whether a magnet has a net moment or is an antiferromagnet in 82 of 96, made strong magnets' net moments 14% too large on average, and gave moments to 13 of 22 that have no magnetic order. Its competing phases and elements may have used any of our builds. Put on one zero, their energies agreed within 0.13 meV per atom in nine of ten, but about one magnetic run in fifty ended in another state."}, "notes": ["The moments are spins alone, and a site's is that within a sphere whose radius is about 0.4 of its atom's shortest bond.", "A label such as Pt2 counts that element's sites, in the structure's order.", "The values with spin–orbit coupling rest on a further run, with no atom moved and the spins started along c. All the others leave it out.", "Plain r²SCAN's moments in the antiferromagnetic metals that we tested were about right where the measured ones are large, but 1 to 2 μB too high where those are about 2 μB or less. Plain r²SCAN also gives moments, small or large, to many metals that have no magnetic order."], "caution": "Some of these results are doubtful; see the notes after them.", "values": {"magnetic_order": "antiferromagnetic", "kind_of_order_is_decided_in_this_method": true, "net_moment_μB_per_formula_unit": 0.0, "site_moments_μB": {"Mn": [4.04, -4.04], "Pt2": [0.06, -0.06], "Cu": [0.03, -0.03]}, "with_spin_orbit": {"sizes_of_spin_moments_μB": {"Mn": 4.02}}, "without_it_on_the_same_k_points": {"sizes_of_spin_moments_μB": {"Mn": 4.04}}, "list_of_orders": [{"order": "the ground state's order (spins opposed in none of the Mn–Mn pairs at 3.91 Å and all at 4.68 Å)", "energy_meV_per_magnetic_atom": -41}, {"order": "spins opposed in half of the Mn–Mn pairs at 3.91 Å, half at 4.68 Å and none at 6.71 Å", "energy_meV_per_magnetic_atom": -37}, {"order": "spins opposed in half of the Mn–Mn pairs at 3.91 Å, half at 4.68 Å and all at 6.71 Å", "energy_meV_per_magnetic_atom": -32}, {"order": "spins opposed in all of the Mn–Mn pairs at 3.91 Å and all at 4.68 Å", "energy_meV_per_magnetic_atom": -15.6}, {"order": "parallel spins", "energy_meV_per_magnetic_atom": 0}]}, "structure": {"cell": {"a": 4.712, "b": 5.518, "c": 6.715, "beta": 90.99}, "sites": [["Mn", "2e", 0.1716, 0.25, 0.335], ["Pt", "2a", 0, 0, 0], ["Pt", "2e", 0.5009, 0.25, 0.9971], ["Pt", "4f", 0.3232, 0.0004, 0.6593], ["Cu", "2e", 0.8284, 0.25, 0.6644]], "relaxed_in": "r²SCAN", "starting_structure": "a calculated one from the Alexandria database"}, "ground_state": {"method": "r²SCAN", "program": "dft", "energy_above_hull_meV_per_atom": 43}, "notes_on_the_results": {"notes": ["By their coarse meshes of k-points, the list's energies can be several meV off.", "Spins are parallel out to 3.91 Å, and opposed in all of the Mn–Mn pairs at 4.68 Å and in all at 4.71 Å. The spins form alternating (101) layers, 3.8 Å apart.", "This is the lowest state found from 12 collinear starts. The list's distances and energies, per Mn, are from rougher runs with fewer k-points, on the structure relaxed from parallel spins. With the two compared states relaxed and with the full k-points, this state lies 42 meV per Mn below parallel spins. The list leaves out further states, from −26 up.", "By our own fit to the orders' energies, the couplings compete. So a non-collinear order, which this search leaves out, is likely to be lower."]}}